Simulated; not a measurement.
{"formula": "CrFeRh2", "space_group": "Pmmm", "property": "optical response and colour of a metal", "method": {"name": "r²SCAN", "program": "dft", "known_error": "In our tests on 21 metals, its reflectance near 633 nm missed the measured one by 4 percentage points in the median, but by 19 to 28 in copper, TiN and AuAl₂, and in an earlier test by 38 in VN."}, "notes": ["The spectrum is that of independent particles, without local fields or spin–orbit coupling. The free electrons' damping isn't calculated, but taken as 0.1 eV. The transitions between bands are smeared by 0.1 eV, and their lifetimes, which would smooth peaks and dips, are left out.", "A reflectance is a flat surface's at normal incidence, and the colour is that of its mirror reflection in daylight. They and ε are means over polarisations. The film is free-standing and has that mean ε, and the sunlight is AM1.5G. The sphere is far smaller than the wavelength, and a value for a range is a mean over photon energy. The dip is the lowest clear local minimum from 390 to 750 nm, and its place is only rough.", "These are the figures of the magnetic order that is given, and can change much with that order. The plasma energy and colour can be far off if the moments are false.", "The lowest plasmon is taken as the first energy at which ε₁ rises through zero with an ε₂ under 2, or under 5 if that zero is sharp. The strongest peak of energy loss can lie far higher. Over 8 eV ε₁ often grazes zero, so the plasmon can be many eV wide, and another zero could have counted. Its energy hasn't been tested against measurement.", "The remaining notes are on the crystal's structure and ground state.", "r²SCAN puts the magnetic metals Cr, Fe and Co too low in energy beside many of their compounds, so one that has been made can seem unstable, most of all where that element is among its competing phases.", "r²SCAN can give a metal moments that are too large, or that the real one lacks, and can choose the wrong order."], "caution": "The crystal's structure or ground state is in some doubt; see the notes after the results.", "structure": {"cell": {"a": 2.73, "b": 3.561, "c": 5.451}, "sites": [["Cr", "1a", 0, 0, 0], ["Fe", "1c", 0, 0, 0.5], ["Rh", "2t", 0.5, 0.5, 0.2545]], "relaxed_in": "r²SCAN", "starting_structure": "a calculated one from the Alexandria database"}, "values": {"unscreened_plasma_energy_of_free_electrons_eV": 3.94, "polarisation_of_plasmon_and_onset": "none, as they are those of the mean ε", "lowest_plasmon_eV": 10.4, "interband_onset_eV": null, "reflectance_percent": {"450 nm": 64, "550 nm": 66, "633 nm": 66, "650 nm": 67}, "permittivity_at_633_nm": {"ε1": -6.1, "ε2": 37}, "dip_in_reflectance": {"wavelength_nm": 440, "reflectance_percent": 63}, "interband_ε2": {"0.5 eV": 77, "0.75 eV": 74, "1 eV": 61, "1.25 eV": 57, "1.5 eV": 55, "2 eV": 36, "3 eV": 25, "5 eV": 6.2}, "plasmonic_quality_−ε1/ε2_at_633_nm": 0.16, "colour_CIELAB": {"L*": 85, "a*": -1, "b*": 1, "C*": 2}, "sunlight_absorbed_by_an_opaque_piece_percent": 33, "daylight_through_a_10_nm_film_percent": 11, "width_of_hyperbolic_range_eV": 0.0, "absorption_of_a_small_sphere_in_water_um2_per_um3": {"400 to 700 nm": 8.6, "700 to 1350 nm": 2.6}, "mean_interband_ε2_from_800_to_2500_nm": 65}, "ground_state": {"method": "r²SCAN", "program": "dft", "energy_above_hull_meV_per_atom": 35, "magnetic_order": "antiferromagnetic"}, "notes_on_the_results": {"notes": ["The free electrons' plasma energy is 3.94 eV (3.9 along a, 4.0 along b and 3.9 along c). The mean ε₁ first rises through zero at 0.45 eV, but with an ε₂ of 91 that is too damped to count as a plasmon. The lowest zero that is sharp, or has little loss, is the plasmon at 10.40 eV.", "The mean ε₂ of the transitions between bands is already over 1 at 0.3 eV, the lowest energy that is looked at, so no onset is given. A clear window, in which it stays under 1 just above the plasmon, is looked for only where the plasmon lies under 5 eV.", "At 633 nm, by axis, ε is −6.5 + 33i along a, 0.34 + 40i along b and −12 + 39i along c. Depending on the polarisation, it reflects 65% along a, 64% along b and 69% along c, a contrast of 5 points.", "The absorption of a small sphere of it in water has no strong, clear peak between 0.5 and 5 eV, but rises to 72 μm² per μm³ by 5 eV. The sphere's plasmon needs ε₁ near −3.5 and a small ε₂.", "From 1.41 eV to 2.08 eV, ε₁ is negative for one polarisation and positive for another, and that is the widest of several such stretches. But to count as hyperbolic it has to be larger in size than ε₂ in both, and no such range is 0.05 eV wide. Within that stretch it comes nearest at 1.76 eV, where ε is −11 + 40i along a, 2.8 + 42i along b and −8.0 + 45i along c.", "The remaining notes are on the crystal's structure and ground state.", "Another structure of this formula, one from OQMD in space group I4/mmm, lies 15 meV per atom below the crystal."]}, "run_times": {"this_property": ["r²SCAN single point with independent-particle optics (8 atoms, 840 k-points, 420-point k-mesh for the optics, 140 bands, k·p interpolation between the k-points, spin-polarised): 79 s on 16 vCPUs (Intel Xeon)."]}}